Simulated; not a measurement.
{"formula": "K2Au2UTe4", "space_group": "C2/m", "property": "altermagnetism and spin splitting", "method": {"name": "r²SCAN+rVV10", "program": "dft", "known_error": "Its classing of a given order agreed with a second analysis for all 137 antiferromagnets in our tests, so it is as sure as the calculated order and structure."}, "notes": ["The values leave out spin–orbit coupling.", "The remaining notes are on the crystal's structure and ground state.", "A partly filled 5f shell has several states in r²SCAN, and a calculation can end in one that is up to 0.1 eV per atom above the lowest, with another gap and another ranking of the magnetic orders.", "The moments on uranium are the spins alone, without the orbital moment, which opposes the spin and is usually as large or larger. The real moments on uranium, and their order, may be quite different, or they may vanish.", "The ground state's band edges weren't searched for again with spin–orbit coupling, so its gap with that may be too wide. The ground state's two gaps alone don't show whether spin–orbit coupling has inverted the bands.", "Without spin–orbit coupling, a narrow gap in r²SCAN+rVV10 of a compound of Sb, Te, Hg or Tl can be too wide as well as too narrow.", "r²SCAN+rVV10 can choose the wrong magnetic order, or give one to a crystal that really has none."], "values": {"is_altermagnet": false, "largest_spin_moment_within_a_sphere_μB": 2.23}, "structure": {"cell": {"a": 15.878, "b": 4.432, "c": 8.414, "beta": 110.15}, "sites": [["K", "4i", 0.1326, 0, 0.5794], ["Au", "4i", 0.3214, 0, 0.0062], ["U", "2a", 0, 0, 0], ["Te", "4i", 0.2002, 0, 0.207], ["Te", "4i", 0.4888, 0, 0.2503]], "relaxed_in": "r²SCAN+rVV10", "starting_structure": "a calculated one from the Alexandria database"}, "ground_state": {"method": "r²SCAN+rVV10", "program": "dft", "energy_above_hull_meV_per_atom": 25, "magnetic_order": "antiferromagnetic"}, "notes_on_the_results": {"notes": ["In the calculated order, spins are parallel out to 4.43 Å, and opposed in all of the U–U pairs at 8.24 Å and in all at 8.41 Å. The real crystal's pattern can be another.", "It isn't an altermagnet, since a translation takes one spin's atoms to the other's, which makes the two spins' bands the same at every k-point. None of the orders that were searched is one."]}}